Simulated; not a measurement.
{"formula": "Gd3CdAlS7", "space_group": "P6_3", "property": "Bader charges", "method": {"name": "r²SCAN, with Bader's analysis of the density", "program": "our DFT code", "known_error": "In our tests on over 100 crystals, our DFT code's and VASP's mean charges of an element differed by 0.01 e in the median, and by about 0.3 e at most, in perchlorates, where our DFT code's match a calculation with all the electrons."}, "notes": ["Sites are numbered by element in the order of the structure's list, and are given only where an element's atoms differ by 0.05 e or more.", "A Bader charge is not an oxidation state: in a salt it's usually smaller, and in an alloy it also counts how the atoms share the space.", "Our own script averages the atoms' charges, and gives any maximum of the density on a bond between two like atoms of a non-metal or metalloid to those atoms.", "The remaining notes are on the crystal's structure and ground state.", "The gap in r²SCAN is typically 20 to 30% too narrow, by our tests.", "r²SCAN can choose the wrong magnetic order, or give one to a crystal that really has none."], "caution": "The crystal's structure or ground state is in some doubt; see the notes after the results.", "values": {"mean_charges_e": {"Gd": 1.97, "Cd": 0.91, "Al": 2.35, "S": -1.31}, "charges_of_unlike_sites_e": {"S1": -1.4, "S2": -1.4, "S3": -1.2}, "mean_basin_volumes_Å3": {"Gd": 16.9, "Cd": 15.0, "Al": 5.0, "S": 27.2}}, "structure": {"cell": {"a": 9.806, "c": 6.263}, "sites": [["Gd", "6c", 0.1525, 0.3818, 0], ["Cd", "2a", 0, 0, 0.316], ["Al", "2b", "1/3", "2/3", 0.4234], ["S", "2b", "1/3", "2/3", 0.7835], ["S", "6c", 0.0957, 0.5734, 0.2683], ["S", "6c", 0.1104, 0.2556, 0.5837]], "relaxed_in": "r²SCAN", "starting_structure": "a calculated one from the Materials Project"}, "ground_state": {"method": "r²SCAN", "program": "our DFT code", "energy_above_hull_meV_per_atom": 46, "magnetic_order": "antiferromagnetic", "kind_of_order_is_decided_in_this_method": false}, "notes_on_the_results": {"notes": ["The remaining notes are on the crystal's structure and ground state.", "The magnetic order is undecided, since the lowest states are too close to rank with confidence."]}, "run_times": {"this_property": ["Our DFT code, r²SCAN single point with Bader charges (24 atoms, 96 k-points, spin-polarised): 2.9 min on 16 vCPUs (AMD EPYC)."]}}